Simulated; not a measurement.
{"formula": "CaFeRhGe2", "space_group": "I-4m2", "property": "magnetocrystalline anisotropy and orbital moments", "method": {"name": "r²SCAN with spin–orbit coupling, in the projected form, by second variation, summed by tetrahedra", "program": "dft", "known_error": "On 20 ferromagnetic metals in our tests, given their measured structures and orders, it had the measured easy direction for 16 and the anisotropy constant within a factor of two for 10, but another order can reverse its sign. r²SCAN has no unique form for spins that can tilt. On 60 random magnets with small cells, in the DFT code but with smearing, older PAW data and coarser k-meshes, the spin–orbit part in its multicollinear form, which we trust less, differed from the projected form's by a median of 21%, and had the other sign for 6. In the projected form, second variation came within 10% of self-consistent runs for 56 of the 58 of those that had both."}, "notes": ["In the calculated order, spins are opposed in half of the Fe–Fe pairs at 4.05 Å and in all at 5.72 Å. The real crystal's pattern can be another.", "The anisotropy is for 0 K, and includes the dipolar energy. We haven't tested the orbital moments against measurements.", "The remaining notes are on the crystal's structure and ground state.", "r²SCAN puts the magnetic metals Cr, Fe and Co too low in energy beside many of their compounds, so one that has been made can seem unstable, most of all where that element is among its competing phases.", "r²SCAN can give a metal moments that are too large, or that the real one lacks, and can choose the wrong order."], "caution": "The crystal's structure or ground state is in some doubt; see the notes after the results.", "values": {"anisotropy_constant_MJ_per_m3": 0.25, "anisotropy_energy_meV_per_magnetic_atom": 0.14, "easy_axis": "[1 0 −0.03]", "hard_axis": "[0.19 0 1]", "direction_is_clear_of_the_k_point_error": true, "orbital_moments_μB": {"spins along [1 0 −0.03]": {"Fe": 0.069}, "spins along b": {"Fe": 0.067}}}, "structure": {"cell": {"a": 4.046, "c": 10.683}, "sites": [["Ca", "2a", 0, 0, 0], ["Fe", "2c", 0, 0.5, 0.25], ["Rh", "2d", 0, 0.5, 0.75], ["Ge", "4e", 0, 0, 0.3786]], "relaxed_in": "r²SCAN", "starting_structure": "a calculated one, made by putting other elements into a structure from the Materials Project or the Crystallography Open Database and relaxing it with the learned potential PET-OMat"}, "ground_state": {"method": "r²SCAN", "program": "dft", "energy_above_hull_meV_per_atom": 53, "magnetic_order": "antiferromagnetic"}, "notes_on_the_results": {"notes": ["Spin–orbit coupling is added to the collinear state by second variation. In r²SCAN the spin moments within atomic spheres are Fe ±2.69; Ge ±0.06 and 0.00 μB.", "The easiest direction is [1 0 −0.03]. Spins along b cost 0.138 meV per magnetic atom more, and along [0.19 0 1], the hardest, 0.326. The barrier between the first two is K = 0.253 MJ/m³, to within about 0.023 from the k-points and how they are summed. The order has less symmetry than the crystal, and this is for the domain whose spins are reversed by the shortest step along a and kept by that along b.", "In meV per magnetic atom, the energy along b less that along [1 0 −0.03] is made of +0.153 from spin–orbit coupling in second variation with smearing, +0.012 from removing the smearing and −0.027 from the dipolar fields between the atoms (without a sample's shape). Half the change in each element's spin–orbit energy is Ca +0.002, Fe +0.070, Rh +0.040, Ge +0.029. That splits what two elements cause together equally between them, and would add up to the first part if second order were exact.", "Orbital moments are means over a site's atoms, projected on orthogonalised (Löwdin) atomic orbitals, in second variation, and positive where parallel to the atom's spin.", "The dipolar part is summed over the spin density of the run without spin–orbit coupling. It leaves out each atom's field on itself, taking an atom to be all the points that lie nearest to it.", "In its projected form, r²SCAN sees the spin density only along the direction that is being tested, so a tilt of the spins away from that direction has no exchange field.", "The finest k-mesh has 1,920 points. The directions' energies are summed on it by tetrahedra, which have no smearing but converge more slowly with the k-mesh. The density, the spin and orbital moments and the elements' shares have a Gaussian smearing of 0.1 eV. The PAW data and the cutoff, of 561 eV, are the defaults of the DFT code.", "The remaining notes are on the crystal's structure and ground state.", "In its magnetic order, a distortion strains the crystal by up to 0.8% and shifts atoms by up to 0.01 Å, which is averaged out in the structure that is given."]}, "run_times": {"this_property": ["r²SCAN single point (10 atoms, 240 k-points, spin-polarised): 58 s on 8 vCPUs (Intel Xeon).", "NumPy and SciPy, dipolar sum over the spin density: 6 s on 8 vCPUs (Intel Xeon).", "r²SCAN single point with force-theorem magnetic anisotropy, continued from the converged state (10 atoms, 240 k-points, 1,920-point k-mesh for the non-self-consistent bands, spin-polarised): 11 min on 8 vCPUs (Intel Xeon).", "Together these used 99 vCPU-minutes."]}}